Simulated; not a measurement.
{"formula": "SrCaZnAs2", "space_group": "Cmc2_1", "property": "Pockels effect", "method": {"name": "r²SCAN perturbation theory for χ⁽²⁾, the Raman tensors and the Born charges, and r²SCAN+rVV10 finite displacements for the vibrations at Γ, in a clamped cell at 0 K and at low optical frequency", "program": "The DFT code, with our own scripts for combining those by Veithen, Gonze and Ghosez's formula", "known_error": "In our tests on three crystals whose gaps in r²SCAN are under 1.5 eV, CdSe's r was 0.9 times the measured one, GaAs's 1.4 times, and CuCl's had the wrong sign."}, "notes": ["r is in Voigt's notation, with x, y and z along a, b and c. Symmetry gives the entries that aren't listed, and all change sign in the inverted crystal.", "Each largest value is over all polarisations of the light and directions of the field. The field's sense, which isn't given, is the one that makes r positive, and its parts' signs follow that.", "A field E changes the refractive index n by −n³rE/2."], "caution": "The crystal's structure or ground state is in some doubt; see the notes after the results.", "values": {"largest_r_pm_per_V": 0.64, "largest_n3r_pm_per_V": 16.9, "largest_n3r_over_the_permittivity_along_the_field_pm_per_V": 0.99, "of_the_largest_r": {"light_polarised": "along b", "field": "along c", "electrons_part_pm_per_V": 0.31, "ions_part_pm_per_V": 0.33, "clamped_permittivity_along_the_field": 17.0, "vibrations_that_give_most": [{"frequency_cm-1": 108, "part_pm_per_V": 0.52, "kinetic_energy": "52% on As, 22% on Zn and 20% on Ca"}, {"frequency_cm-1": 161, "part_pm_per_V": -0.45, "kinetic_energy": "49% on As, 32% on Zn and 14% on Ca"}, {"frequency_cm-1": 204, "part_pm_per_V": -0.28, "kinetic_energy": "69% on Ca and 30% on As"}]}, "r_pm_per_V": {"r23": -0.64, "r13": -0.56, "r33": 0.4, "r42": -0.12, "r51": -0.04}, "electrons_parts_pm_per_V": {"r23": -0.31, "r13": 0.0, "r33": -0.74, "r42": -0.3, "r51": 0.0}, "ions_parts_pm_per_V": {"r23": -0.33, "r13": -0.56, "r33": 1.15, "r42": 0.17, "r51": -0.04}, "refractive_indices_for_light_polarised": {"along a": 3.055, "along b": 2.982, "along c": 3.024}}, "structure": {"cell": {"a": 4.261, "b": 16.57, "c": 6.993}, "sites": [["Sr", "4a", 0, 0.2024, 0], ["Ca", "4a", 0, 0.025, 0.3083], ["Zn", "4a", 0, 0.408, 0.1511], ["As", "4a", 0, 0.1641, 0.5573], ["As", "4a", 0, 0.44, 0.5195]], "relaxed_in": "r²SCAN+rVV10", "starting_structure": "a guess, made by putting other elements into another crystal's structure, and relaxing or resizing it with learned potentials"}, "ground_state": {"method": "r²SCAN+rVV10", "program": "dft", "energy_above_hull_meV_per_atom": 0, "magnetic_order": "none"}, "notes_on_the_results": {"notes": ["The electrons' response keeps r²SCAN's own gap, which is about 1.1 eV on its k-mesh, though a mesh can miss the band edges. The cell is clamped, as above its acoustic resonances, so the part that a piezoelectric strain adds is left out.", "The product n³r is largest for about the same light and field as r.", "The ratio of n³r to the clamped permittivity along the field is largest for about the same light and field as r.", "The remaining notes are on the crystal's structure and ground state.", "At its size, the gap in r²SCAN+rVV10 is typically 20 to 40% too narrow, by our tests, and can be under half the real one."]}, "run_times": {"this_property": ["r²SCAN DFPT Raman tensors and χ⁽²⁾ with their ground state (10 atoms, 48 k-points, 384-point k-mesh for the density and further k-points of its own for the field's response): 11 min on 16 vCPUs (AMD EPYC).", "r²SCAN+rVV10 finite-difference Γ-point phonons with their ground state (10 atoms, 135 k-points): 1.7 min on 16 vCPUs (AMD EPYC).", "r²SCAN DFPT permittivity and Born charges with their ground state (10 atoms, 135 k-points, 288-point k-mesh for the density and further k-points of its own for the field's response): 99 s on 16 vCPUs (AMD EPYC).", "Together these used 3.7 vCPU-hours."]}}